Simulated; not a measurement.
{"formula": "TaMoGaC", "space_group": "P-3m1", "property": "electric field gradients and quadrupole couplings", "method": {"name": "r²SCAN", "program": "dft", "known_error": "In our tests on 74 crystals, 83 quadrupole couplings of various elements lay typically 10% from the measured ones, and within 25% four times in five, though small ones can be far off."}, "notes": ["The gradients are for atoms at rest. Vzz is the tensor's principal value of largest size. A coupling is the size of eQVzz/h, for the isotope's tabulated quadrupole moment Q (Stone, IAEA, INDC(NDS)-0833, 2021). A site's number counts its element's sites in the structure's order.", "Spin–orbit coupling is left out, which can move the gradients at and beside Ta. In our tests it moved some heavy elements' by next to nothing, and Bi's in Bi₂Se₃ by over half."], "caution": "Some of these results are doubtful; see the notes after them.", "values": {"sites": {"Ta": {"Vzz_1e21_V_per_m2": 11.5, "asymmetry": 0.0, "isotope": "181Ta", "quadrupole_coupling_size_MHz": 878, "highest_NQR_line_MHz": 188}, "Mo": {"Vzz_1e21_V_per_m2": 0.3, "asymmetry": 0.0, "isotope": "95Mo", "quadrupole_coupling_size_MHz": 0.161, "highest_NQR_line_MHz": 0.048}, "Ga": {"Vzz_1e21_V_per_m2": -12.4, "asymmetry": 0.0, "Vzz_axis": "along c", "isotope": "69Ga", "quadrupole_coupling_size_MHz": 51.4, "highest_NQR_line_MHz": 25.7}, "C1": {"Vzz_1e21_V_per_m2": 0.19, "asymmetry": 0.0}, "C2": {"Vzz_1e21_V_per_m2": 0.05, "asymmetry": 0.0}}}, "structure": {"cell": {"a": 3.097, "c": 13.2}, "sites": [["Ta", "2d", "1/3", "2/3", 0.0933], ["Mo", "2d", "1/3", "2/3", 0.4136], ["Ga", "2d", "1/3", "2/3", 0.7423], ["C", "1a", 0, 0, 0], ["C", "1b", 0, 0, 0.5]], "relaxed_in": "r²SCAN", "starting_structure": "a calculated one from the Open Quantum Materials Database"}, "ground_state": {"method": "r²SCAN", "program": "dft", "energy_above_hull_meV_per_atom": 83, "magnetic_order": "none"}, "notes_on_the_results": {"notes": ["By Löwdin's projections, Ga's p orbital along the axis of Vzz holds 0.97 electrons, and the two across it 0.65 each on average. These counts move charge from anions to cations, so they compare only between sites with like neighbours, and to about 0.03 electron. In our tests such counts followed large changes of a gradient, but not always those of about 10%.", "At Ta, Mo, C1 and C2, a coarser mesh of k-points may change the gradient by up to a quarter, or by 0.04 × 10²¹ V/m² where it is small."]}, "run_times": {"this_property": ["r²SCAN single point with electric field gradients (8 atoms, 4,500 k-points): 10 s on 16 vCPUs (AMD EPYC).", "r²SCAN single point with electric field gradients (8 atoms, 1,764 k-points): 30 s on 4 vCPUs (AMD EPYC).", "r²SCAN single point (8 atoms, 972 k-points): 13 s on 4 vCPUs (AMD EPYC).", "Together these used 5.5 vCPU-minutes."]}}